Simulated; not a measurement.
{"formula": "Ba2LaAlS5", "space_group": "Cmc2_1", "property": "Bader charges", "method": {"name": "r²SCAN+rVV10, with Bader's analysis of the density", "program": "our DFT code", "known_error": "In our tests on over 100 crystals, our DFT code's and VASP's mean charges of an element differed by 0.01 e in the median, and by about 0.3 e at most, in perchlorates, where our DFT code's match a calculation with all the electrons."}, "notes": ["Sites are numbered by element in the order of the structure's list, and are given only where an element's atoms differ by 0.05 e or more.", "A Bader charge is not an oxidation state: in a salt it's usually smaller, and in an alloy it also counts how the atoms share the space.", "Our own script averages the atoms' charges, and gives any maximum of the density on a bond between two like atoms of a non-metal or metalloid to those atoms.", "The remaining notes are on the crystal's structure and ground state.", "The gap in r²SCAN+rVV10 is typically 20 to 30% too narrow, by our tests."], "values": {"mean_charges_e": {"Ba": 1.49, "La": 1.89, "Al": 2.31, "S": -1.44}, "charges_of_unlike_sites_e": {"S1": -1.53, "S2": -1.33, "S3": -1.48, "S4": -1.35, "S5": -1.49}, "mean_basin_volumes_Å3": {"Ba": 26.2, "La": 21.1, "Al": 5.7, "S": 33.2}}, "structure": {"cell": {"a": 4.134, "b": 18.128, "c": 13.079}, "sites": [["Ba", "4a", 0, 0.1143, 0], ["Ba", "4a", 0, 0.1282, 0.3484], ["La", "4a", 0, 0.1989, 0.6514], ["Al", "4a", 0, 0.4487, 0.2668], ["S", "4a", 0, 0.0317, 0.6791], ["S", "4a", 0, 0.2954, 0.0054], ["S", "4a", 0, 0.3263, 0.3079], ["S", "4a", 0, 0.35, 0.6723], ["S", "4a", 0, 0.4938, 0.9145]], "relaxed_in": "r²SCAN+rVV10", "starting_structure": "a calculated one from the Alexandria database"}, "ground_state": {"method": "r²SCAN+rVV10", "program": "our DFT code", "energy_above_hull_meV_per_atom": 45, "magnetic_order": "none"}, "run_times": {"this_property": ["Our DFT code, r²SCAN+rVV10 single point with Bader charges (18 atoms, 80 k-points): 18 s on 16 vCPUs (AMD EPYC)."]}}